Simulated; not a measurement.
{"formula": "V8WMo4", "space_group": "Cm", "property": "Bader charges", "method": {"name": "r²SCAN, with Bader's analysis of the density", "program": "our DFT code", "known_error": "In our tests on over 100 crystals, our DFT code's and VASP's mean charges of an element differed by 0.01 e in the median, and by about 0.3 e at most, in perchlorates, where our DFT code's match a calculation with all the electrons."}, "notes": ["Sites are numbered by element in the order of the structure's list, and are given only where an element's atoms differ by 0.05 e or more.", "A Bader charge is not an oxidation state: in a salt it's usually smaller, and in an alloy it also counts how the atoms share the space.", "Our own script averages the atoms' charges, and gives any maximum of the density on a bond between two like atoms of a non-metal or metalloid to those atoms.", "Electrons between the atoms, as in an electride, count as an atom's unless the density has a maximum there.", "The values leave out spin–orbit coupling."], "values": {"mean_charges_e": {"V": 0.38, "W": -0.71, "Mo": -0.58}, "charges_of_unlike_sites_e": {"V1": 0.39, "V2": 0.32, "V3": 0.37, "V4": 0.57, "V5": 0.31, "V6": 0.33, "V7": 0.25, "V8": 0.47, "Mo1": -0.56, "Mo2": -0.84, "Mo3": -0.43, "Mo4": -0.49}, "mean_basin_volumes_Å3": {"V": 12.1, "W": 18.4, "Mo": 17.5}}, "structure": {"cell": {"a": 32.282, "b": 4.36, "c": 2.637, "beta": 94.17}, "sites": [["V", "2a", 0, 0, 0], ["V", "2a", 0.0736, 0, 0.4167], ["V", "2a", 0.2302, 0, 0.1282], ["V", "2a", 0.3819, 0, 0.9041], ["V", "2a", 0.5358, 0, 0.6695], ["V", "2a", 0.6932, 0, 0.6155], ["V", "2a", 0.7687, 0, 0.8236], ["V", "2a", 0.8438, 0, 0.222], ["W", "2a", 0.9207, 0, 0.6011], ["Mo", "2a", 0.154, 0, 0.2963], ["Mo", "2a", 0.3063, 0, 0.5266], ["Mo", "2a", 0.4609, 0, 0.3043], ["Mo", "2a", 0.6129, 0, 0.9712]], "relaxed_in": "r²SCAN", "starting_structure": "a calculated one from the Alexandria database"}, "ground_state": {"method": "r²SCAN", "program": "our DFT code", "energy_above_hull_meV_per_atom": 76, "magnetic_order": "none"}, "run_times": {"this_property": ["Our DFT code, r²SCAN single point with Bader charges (13 atoms, 480 k-points): 42 s on 16 vCPUs (AMD EPYC)."]}}